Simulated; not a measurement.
{"series": "Te on C's site in different crystals, at a charge of +1, as a scatterer of heat", "what_changes": "the host, in order of its own conductivity", "about": "These values are gathered from the members' own records, and the series may have further members that aren't given here. A pair of members is compared in the methods that have both. The methods disagree on it if two put it in opposite orders, each by more than any stated margin, and it's otherwise too close to tell if one is within that margin. Signs are counted likewise. A percentage is null where the mean size is within the margin. Agreement between methods doesn't show that they're right.", "quantities": [{"quantity": "the thermal resistivity that 1e20 defects per cm³ add at 300 K, in m K/kW", "methods_and_checks": ["Each value is from VASP's force constants in that method, our T-matrix for one defect, and phono3py's Boltzmann equation, with our own sum over the three lowest branches. HSE06 and PBEsol take part of their force constants from r²SCAN, so the three aren't independent. Scattering by free carriers is left out, and for dopants that give them the measured added resistivity is typically four times r²SCAN's. For other impurities r²SCAN's is typically off by a factor of 1.6, either way. Both missed our pass mark of 1.5. Defects nearly always lower the conductivity, so the tally of signs says little here."], "members": [{"member": "3C-SiC", "r²SCAN": 4.15, "HSE06": 4.21, "PBEsol": 4.55}, {"member": "diamond", "r²SCAN": 2.45}]}, {"quantity": "the fall in the conductivity, as a mean over directions, at 300 K with 1e20 defects per cm³, in per cent", "methods_and_checks": ["Each value is from VASP's force constants in that method, our T-matrix for one defect, and phono3py's Boltzmann equation, with our own sum over the three lowest branches. HSE06 and PBEsol take part of their force constants from r²SCAN, so the three aren't independent. Scattering by free carriers is left out, and for dopants that give them the measured added resistivity is typically four times r²SCAN's. For other impurities r²SCAN's is typically off by a factor of 1.6, either way. Both missed our pass mark of 1.5. Defects nearly always lower the conductivity, so the tally of signs says little here."], "members": [{"member": "3C-SiC", "r²SCAN": 66.4, "HSE06": 68.5, "PBEsol": 67.8}, {"member": "diamond", "r²SCAN": 84.7}]}, {"quantity": "the guest's mean stiffness against being moved alone, as a change in per cent from that of the atom that it replaces", "methods_and_checks": ["Each value is from VASP's force constants in that method, our T-matrix for one defect, and phono3py's Boltzmann equation, with our own sum over the three lowest branches. HSE06 and PBEsol take part of their force constants from r²SCAN, so the three aren't independent. Scattering by free carriers is left out, and for dopants that give them the measured added resistivity is typically four times r²SCAN's. For other impurities r²SCAN's is typically off by a factor of 1.6, either way. Both missed our pass mark of 1.5."], "members": [{"member": "3C-SiC", "r²SCAN": 0.0, "HSE06": -2.0, "PBEsol": -4.0}, {"member": "diamond", "r²SCAN": 16.0}]}]}